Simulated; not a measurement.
{"formula": "Ir(HF2)F4", "space_group": "C2/m", "property": "magnetic ordering temperature, exchange couplings and magnons", "method": {"name": "r²SCAN+rVV10 fit to collinear orders' energies, with a classical Monte Carlo", "program": "The DFT code and UppASD 6.0.2", "known_error": "On insulators in our tests, it came within a quarter of the measured ordering temperature for 8 of 17, and was mostly too high."}, "notes": ["The couplings are from the energies of collinear orders, with the relaxed crystal held. 20 runs were made, in cells of up to 32 atoms. The k-meshes have 56 to 108 points.", "The magnons are from linear spin-wave theory without anisotropy.", "The Curie–Weiss temperature is much rougher than an ordering temperature, and can have the wrong sign where couplings compete.", "A coupling's neighbours are the number of such pairs that an atom of its first site has, on average.", "With the same couplings, quantum spins S would have mean-field and Curie–Weiss temperatures (S + 1)/S times as large as these classical ones.", "The values leave out spin–orbit coupling.", "The remaining notes are on the crystal's structure and ground state.", "Without a U, the gap in r²SCAN+rVV10 of a compound with moments on an open d shell can be several times too narrow.", "The magnetic orders were compared without spin–orbit coupling, which is strong on Ir, and can change which is lowest.", "r²SCAN+rVV10 can choose the wrong magnetic order, or give one to a crystal that really has none."], "caution": "The crystal's structure or ground state is in some doubt; see the notes after the results.", "values": {"neel_temperature_K": 11, "mean_field_temperature_K": 17, "curie_weiss_temperature_K": -19, "model_keeps_the_order": true, "magnon_bandwidth_meV": 4.7, "fastest_magnon_speed_km_per_s": 3.1, "slowest_magnon_speed_km_per_s": 1.2, "mean_spins_with_what_they_induce_μB": {"Ir": 2.0}, "chief_couplings": [{"pair": "Ir–Ir", "distance_Å": 4.87, "neighbours": 4, "spins": "opposed", "J_meV": -0.2}, {"pair": "Ir–Ir", "distance_Å": 5.0, "neighbours": 2, "spins": "parallel", "J_meV": -0.21}, {"pair": "Ir–Ir", "distance_Å": 5.29, "neighbours": 2, "spins": "opposed", "J_meV": -1.4}, {"pair": "Ir–Ir", "distance_Å": 5.29, "neighbours": 2, "spins": "opposed", "J_meV": -0.51}, {"pair": "Ir–Ir", "distance_Å": 6.26, "neighbours": 4, "spins": "parallel", "J_meV": 0.02}]}, "structure": {"cell": {"a": 4.995, "b": 8.357, "c": 5.288, "beta": 118.26}, "sites": [["Ir", "2a", 0, 0, 0], ["H", "2c", 0, 0, 0.5], ["F", "4i", 0.1752, 0, 0.7385], ["F", "8j", 0.235, 0.34, 0.7735]], "relaxed_in": "r²SCAN+rVV10", "starting_structure": "a calculated one from the Alexandria database"}, "ground_state": {"method": "r²SCAN+rVV10", "program": "dft", "energy_above_hull_meV_per_atom": 29, "magnetic_order": "antiferromagnetic"}, "notes_on_the_results": {"notes": ["They are fitted to E = −Σ J e·e over pairs of unit vectors, so a positive J favours parallel spins. There are 7 couplings, out to 8.0 Å, which take in those of longer bonds. Of the couplings, 2 are too small to tell from none, and taken as none. The fit misses the energies by 0.00 meV per spin, where those energies span 4.6 meV per spin.", "All of one atom's couplings add up to: Ir +4.31 meV. In such a sum each counts as positive where it favours this order. In the model, parallel spins lie 4.6 meV per spin above this order, with the structure held.", "In the model this order is stable against every small turn, so no spiral, canting or other order lies lower.", "The remaining notes are on the crystal's structure and ground state.", "By the formula's charges, its Ir has four 5d electrons, and in an octahedron spin–orbit coupling usually leaves such an ion with no moment (J = 0). So the real crystal may well have no moments on Ir, and no order of them. In our tests K₂OsBr₆ and Ba₂YIrO₆ kept their moments even with the coupling, though both are really non-magnetic (Warzanowski et al., doi:10.1103/PhysRevB.108.125120, 2023; and Hammerath et al., arXiv:1707.06027, 2017)."]}, "run_times": {"this_property": ["r²SCAN+rVV10 single point, 20 runs (spin-polarised): from 4 s (16 atoms, 108 k-points) to 51 s (32 atoms, 60 k-points) on 16 vCPUs, summing to 6.2 min.", "UppASD, classical Heisenberg Monte Carlo temperature scan with the model's ground state and spin waves (2 spins and 14 couplings per cell, supercells of some thousands of spins): 19 s on 16 vCPUs (AMD EPYC).", "Together these used 1.7 vCPU-hours."]}}